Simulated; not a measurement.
{"material": "A free film of polar orthorhombic (Pca2₁) Hf0.5Zr0.5O2 with (001) faces, 6 layers of cations thick, in a 1×2 cell, at its crystal's own lattice, with 2 × (OH⁻ added on the polarisation's positive face and H⁺ added on its negative one) in the cell, doped with 1 × (1 Ti for Hf) in the cell", "series": ["A free film of a compound in the phase polar orthorhombic (Pca2₁) with (001) faces, 6 layers of cations thick, in a 1×2 cell, at its crystal's own lattice, with 2 × (OH⁻ added on the polarisation's positive face and H⁺ added on its negative one) in the cell, doped with 1 × (1 Ti for the host's cation) in the cell. What changes is the compound.", "A free film of Hf0.5Zr0.5O2, 6 layers of cations thick, with 4 in each, at its crystal's own lattice, doped with 1 × (1 Ti for Hf) in the cell. What changes is the phase and its face.", "A free film of polar orthorhombic (Pca2₁) Hf0.5Zr0.5O2 with (001) faces, 6 layers of cations thick, in a 1×2 cell, at its crystal's own lattice, with 2 × (OH⁻ added on the polarisation's positive face and H⁺ added on its negative one) in the cell, doped with 1 × (a dopant's neutral group) in the cell. What changes is the dopant."], "method": "Plane-wave PAW DFT in VASP 6.6.1, with static nuclei and a 600 eV cutoff, on a neutral periodic film of Zr12Hf11TiO50H4 with 14 Å of vacuum and a dipole correction. It was cut from the crystal's r²SCAN+rVV10 structure (indexed on a cell of 5.249, 5.038 and 5.061 Å at 90.0°, 90.0° and 90.0°), with a face of 5.038 × 10.498 Å at 90.0°. Hf and Zr fill alternate planes, which cross the film. Energies are on a 2×1 k-mesh that is shifted off Γ. Levels are on a 2×1 one with Γ, which can miss a band's edge, and so are HSE06's energies, as differences from r²SCAN+rVV10's. One-shot HSE06 is HSE06's energy and levels on r²SCAN+rVV10's orbitals, without self-consistency. There is no vibrational energy, substrate or electrode. The cell has 24 cation sites, 4 in each layer, so the dopants aren't dilute. At each depth the learned potential PET-MAD, with an electrostatic term of ours, searched their sites and surroundings, from the undoped film's r²SCAN+rVV10 structure. The dopants stay in the named layers of cations, or for an anion beside them, and anything that only balances their charge may lie about a layer further. The middle is only 2 layers under a face's, so it isn't the bulk. It is both central layers, which dopants may share, so the sign of the vacuum's step there can depend on which the search took. The faces' water and hydroxyls start as in the undoped film. Their protons may move, and their O may be replaced or taken, but they weren't otherwise searched again. A vacancy is the undoped film's site that ends empty, so one at an adsorbed water's or hydroxyl's place means that this has filled the vacancy in the lattice. A dopant may also take a Zr's place, and that Zr then takes a nearby Hf's in its layer. r²SCAN+rVV10 relaxed the lowest few, with every atom free and steps from PET-MAD, and the other functionals' values are single points on the lowest that keeps the phase, or failing that the lowest. For the solution energy the undoped film takes up 1 cation of rutile TiO2 and gives off 1 cation of monoclinic HfO2. By our own mark, a doped film keeps its phase if the bonds of the half of its cations that lie furthest from the dopants are, as vectors, within 0.16 Å of the undoped film's on average.", "known_errors": ["r²SCAN+rVV10's segregation energies, against 4 estimated from annealed surfaces (Y in ZrO2 and Al2O3, Ca in MgO and Mg in Al2O3): 143% off on average (our mark is 50%), and 3 are too large in size; 4 of 4 have the right sign. This missed our marks. Their trends across dopants, and the solution energies, are unchecked.", "The crystals' ionisation energies in HSE06, one-shot or self-consistent, against 9 from photoemission on oxides and GaN: 7% off on average (our mark is 10%), and 3 are too large in size; the changes between them are 71% off (mark 50%), and 24 of 27 go the right way. This missed our marks.", "A search with twice the effort, from another seed, found a lower form, by over 0.05 eV a cell, in 3 of 35 of the dopants' depths that keep their phase. The largest gain was 1.05 eV a cell, or 70% of their mean solution energy.", "With hydrogen on the faces, the levels depend on which of several nearly tied arrangements is lowest. In 33 of our first 94 watered films with several forms, those within 0.1 eV of each other differed by over 0.5 eV in the vacuum's step, and by up to 1.9 eV, or 30% of an ionisation energy.", "In PBEsol, Quantum ESPRESSO's energies for each area differ from VASP's by 1.1% on average, in 82 of our bare films.", "On average over the 306 of our bare Hf0.5Zr0.5O2 films that had both, one-shot HSE06 differs from self-consistent HSE06 by 0.2% in the energy for each area, +0.05 eV (+0.6%) in the ionisation energy and +0.13 eV (+2.4%) in the gap.", "A dopant's own empty level may be further off. One-shot gaps are wider than self-consistent ones by 10% in TiO2, 32% in CeO2, and within 5% of them in our other compounds that had both.", "A doped film often has several nearly tied forms, and which is lowest can change the vacuum's step by 1 eV, or as much as its whole size."], "thickness_at_the_crystal's_density_nm": 1.52, "the_polarisation's_positive_face": "bottom", "segregation_energy_eV_per_Ti": {"about": "The film's energy with the dopants there, over that with them in its middle.", "in the top layer": {"r²SCAN+rVV10": -0.623, "r²SCAN": -0.611, "PBEsol": -0.625, "LDA": -0.645, "one-shot HSE06": -0.701, "methods_agree_on_the_sign": "yes"}, "in the bottom layer": {"r²SCAN+rVV10": -0.925, "r²SCAN": -0.893, "PBEsol": -0.88, "LDA": -0.949, "one-shot HSE06": -0.929, "methods_agree_on_the_sign": "yes"}}, "about_the_edges": "Against the vacuum beside each face. The film's own edges are its last filled and first empty levels, wherever in the film they lie.", "the_undoped_film's_own_edges_eV": {"r²SCAN+rVV10": {"top": {"ionisation_energy": 5.89, "electron_affinity": 1.69}, "bottom": {"ionisation_energy": 6.86, "electron_affinity": 2.65}, "gap": 4.21}, "one-shot HSE06": {"top": {"ionisation_energy": 6.64, "electron_affinity": 1.31}, "bottom": {"ionisation_energy": 7.61, "electron_affinity": 2.27}, "gap": 5.33}}, "about_the_sites": "Coordinations are Hoppe's effective ones, with their weighted bond lengths, and charges are Bader's.", "with_the_dopants": {"in the top layer": {"search": "PET-MAD relaxed 368 starts, of which 0 left the phase, and r²SCAN+rVV10 relaxed 6. Of PET-MAD's starts, 6 came from the forms that like dopants or hosts take. The others ended +0.06, +0.06, +0.07, +0.07 and +0.11 eV from this one.", "r²SCAN+rVV10_change_in_the_bonds_far_from_them_A": 0.01, "that_change_in_each_layer_from_the_top_A": [0.4, 0.15, 0.04, 0.02, 0.01, 0.0], "solution_energy_eV_per_Ti": {"r²SCAN+rVV10": -0.394, "r²SCAN": -0.392, "PBEsol": -0.43, "LDA": -0.4, "one-shot HSE06": -0.416, "methods_agree_on_the_sign": "yes"}, "change_from_the_undoped_film_in_the_top's_vacuum_over_the_bottom's_eV": {"r²SCAN+rVV10": 1.32, "r²SCAN": 1.33, "PBEsol": 1.26, "LDA": 1.27}, "the_film's_own_edges_eV": {"r²SCAN+rVV10": {"top": {"ionisation_energy": 7.11, "electron_affinity": 3.31}, "bottom": {"ionisation_energy": 6.74, "electron_affinity": 2.95}, "gap": 3.79}, "one-shot HSE06": {"top": {"ionisation_energy": 7.86, "electron_affinity": 2.55}, "bottom": {"ionisation_energy": 7.5, "electron_affinity": 2.19}, "gap": 5.3}}, "r²SCAN+rVV10_sites": [{"what": "Ti", "depth_under_the_top_layer_A": 0.25, "coordination": 4.3, "bond_A": 1.884, "bader_charge_e": 2.23}]}, "in the middle": {"search": "PET-MAD relaxed 184 starts, of which 0 left the phase, and r²SCAN+rVV10 relaxed 3. Of PET-MAD's starts, 10 came from the forms that like dopants or hosts take. The others ended +0.03 and +0.20 eV from this one.", "r²SCAN+rVV10_change_in_the_bonds_far_from_them_A": 0.02, "that_change_in_each_layer_from_the_top_A": [0.03, 0.04, 0.07, 0.04, 0.02, 0.01], "solution_energy_eV_per_Ti": {"r²SCAN+rVV10": 0.229, "r²SCAN": 0.219, "PBEsol": 0.195, "LDA": 0.245, "one-shot HSE06": 0.284, "methods_agree_on_the_sign": "yes"}, "change_from_the_undoped_film_in_the_top's_vacuum_over_the_bottom's_eV": {"r²SCAN+rVV10": -0.13, "r²SCAN": -0.13, "PBEsol": -0.12, "LDA": -0.12}, "the_film's_own_edges_eV": {"r²SCAN+rVV10": {"top": {"ionisation_energy": 5.8, "electron_affinity": 2.25}, "bottom": {"ionisation_energy": 6.89, "electron_affinity": 3.34}, "gap": 3.56}, "one-shot HSE06": {"top": {"ionisation_energy": 6.55, "electron_affinity": 1.31}, "bottom": {"ionisation_energy": 7.64, "electron_affinity": 2.4}, "gap": 5.24}}, "r²SCAN+rVV10_sites": [{"what": "Ti", "depth_under_the_top_layer_A": 5.06, "coordination": 5.1, "bond_A": 1.971, "bader_charge_e": 2.33}]}, "in the bottom layer": {"search": "PET-MAD relaxed 352 starts, of which 0 left the phase, and r²SCAN+rVV10 relaxed 2. Of PET-MAD's starts, 4 came from the forms that like dopants or hosts take. The others ended +0.27 eV from this one.", "r²SCAN+rVV10_change_in_the_bonds_far_from_them_A": 0.0, "that_change_in_each_layer_from_the_top_A": [0.0, 0.0, 0.01, 0.01, 0.04, 0.1], "solution_energy_eV_per_Ti": {"r²SCAN+rVV10": -0.696, "r²SCAN": -0.673, "PBEsol": -0.684, "LDA": -0.704, "one-shot HSE06": -0.645, "methods_agree_on_the_sign": "yes"}, "change_from_the_undoped_film_in_the_top's_vacuum_over_the_bottom's_eV": {"r²SCAN+rVV10": 0.1, "r²SCAN": 0.1, "PBEsol": 0.09, "LDA": 0.09}, "the_film's_own_edges_eV": {"r²SCAN+rVV10": {"top": {"ionisation_energy": 5.93, "electron_affinity": 2.32}, "bottom": {"ionisation_energy": 6.79, "electron_affinity": 3.18}, "gap": 3.61}, "one-shot HSE06": {"top": {"ionisation_energy": 6.68, "electron_affinity": 1.49}, "bottom": {"ionisation_energy": 7.54, "electron_affinity": 2.35}, "gap": 5.19}}, "r²SCAN+rVV10_sites": [{"what": "Ti", "depth_under_the_top_layer_A": 12.26, "coordination": 4.2, "bond_A": 1.867, "bader_charge_e": 2.26}]}}, "r²SCAN+rVV10_structure_with_the_dopants_in_the_bottom_layer": {"cell_A": [[5.038, 0.0, 0.0], [-0.003, 10.498, 0.0], [0.0, 0.0, 30.5]], "fractional_positions": {"H": "0.4674 0.6134 0.7705; 0.4263 0.1269 0.7693; 0.6800 0.4634 0.2438; 0.3027 0.1839 0.2295", "O": "0.9623 0.4005 0.7407; 0.4518 0.1557 0.7396; 0.4551 0.6037 0.7392; 0.4998 0.8823 0.7372; 0.9131 0.1702 0.6814; 0.9391 0.6663 0.6808; 0.0425 0.9206 0.6791; 0.4873 0.3692 0.6684; 0.9859 0.4073 0.6579; 0.4521 0.1090 0.6560; 0.4609 0.6149 0.6560; 0.5314 0.8646 0.6543; 0.9275 0.0686 0.5949; 0.0794 0.8154 0.5936; 0.9451 0.5699 0.5905; 0.0805 0.3091 0.5890; 0.5576 0.3841 0.5786; 0.4686 0.1319 0.5741; 0.5475 0.8821 0.5732; 0.4709 0.6311 0.5731; 0.0873 0.4379 0.5116; 0.0834 0.9358 0.5113; 0.9326 0.1818 0.5103; 0.9319 0.6840 0.5102; 0.5552 0.3679 0.4929; 0.4673 0.1137 0.4909; 0.4700 0.6173 0.4902; 0.5530 0.8685 0.4897; 0.0928 0.3110 0.4332; 0.1044 0.8081 0.4303; 0.9254 0.5587 0.4292; 0.9309 0.0599 0.4287; 0.5445 0.3815 0.4100; 0.4632 0.1256 0.4087; 0.4643 0.6294 0.4062; 0.5643 0.8801 0.4047; 0.8952 0.2020 0.3548; 0.1044 0.9411 0.3534; 0.9259 0.6901 0.3525; 0.0804 0.4436 0.3509; 0.5307 0.3697 0.3277; 0.4361 0.1245 0.3273; 0.4716 0.6210 0.3199; 0.5631 0.8700 0.3182; 0.8809 0.0608 0.2851; 0.0821 0.8162 0.2753; 0.0535 0.3123 0.2716; 0.9176 0.5784 0.2703; 0.5294 0.4045 0.2446; 0.4274 0.1234 0.2418", "Zr": "0.1851 0.2843 0.7049; 0.2919 0.7659 0.6971; 0.7462 0.2385 0.6197; 0.7415 0.7302 0.6139; 0.2742 0.2625 0.5316; 0.2762 0.7657 0.5309; 0.7403 0.2286 0.4496; 0.7505 0.7333 0.4484; 0.2606 0.2643 0.3705; 0.3022 0.7698 0.3646; 0.2378 0.9927 0.2879; 0.7029 0.2364 0.2846", "Hf": "0.7435 0.5075 0.6983; 0.6836 0.0043 0.6968; 0.2672 0.4796 0.6141; 0.2684 0.9858 0.6135; 0.7378 0.0168 0.5326; 0.7398 0.5152 0.5322; 0.2713 0.4842 0.4512; 0.2774 0.9804 0.4484; 0.7196 0.5111 0.3682; 0.7429 0.0226 0.3642; 0.2348 0.4727 0.2884", "Ti": "0.8093 0.7271 0.2973"}}, "run_times": ["a crystal's r²SCAN+rVV10 relaxation in VASP, with steps from PET-MAD, 2 runs (12 atoms): 219 to 473 s each on 16 vCPUs (AMD EPYC).", "a search of the faces with the learned potential PET-MAD, 4 runs (36 to 78 atoms): 232 to 714 s each on 16 vCPUs (AMD EPYC).", "a film's r²SCAN+rVV10 relaxation in VASP, with steps from PET-MAD, 17 runs (78 atoms): 772 to 2,292 s each on 16 vCPUs (AMD EPYC, Intel Xeon).", "a search of the dopants' sites with the learned potential PET-MAD, 10 runs (78 atoms): 122 to 347 s each on 32 vCPUs (AMD EPYC, Intel Xeon).", "a search of the dopants' sites with the learned potential PET-MAD, 7 runs (78 atoms): 32 to 153 s each on 8 vCPUs (AMD EPYC, Intel Xeon).", "a film's single points in VASP, in r²SCAN+rVV10, r²SCAN, PBEsol and the LDA, with Bader's charges by critic2, 4 runs (78 atoms): 1,655 to 3,440 s each on 16 vCPUs (AMD EPYC, Intel Xeon).", "a film's r²SCAN+rVV10 single point in VASP, as a triplet, 4 runs (78 atoms): 3,258 to 5,241 s each on 16 vCPUs (AMD EPYC, Intel Xeon).", "a film's one-shot HSE06 single point in VASP, after one in r²SCAN+rVV10, 4 runs (78 atoms): 653 to 1,172 s each on 32 vCPUs (AMD EPYC).", "a crystal's single points in VASP, in r²SCAN+rVV10, r²SCAN, PBEsol and the LDA, with Bader's charges by critic2, 2 runs (6 to 24 atoms): 170 to 470 s each on 8 vCPUs (AMD EPYC).", "a crystal's one-shot HSE06 single point in VASP, after one in r²SCAN+rVV10 (24 atoms): 182 s on 16 vCPUs (AMD EPYC).", "a crystal's r²SCAN+rVV10 relaxation in VASP, with steps from PET-MAD (6 atoms): 218 s on 8 vCPUs (AMD EPYC).", "a crystal's one-shot HSE06 single point in VASP, after one in r²SCAN+rVV10, 2 runs (6 to 12 atoms): 135 to 206 s each on 8 vCPUs (AMD EPYC).", "a crystal's single points in VASP, in r²SCAN+rVV10, r²SCAN, PBEsol and the LDA, with Bader's charges by critic2 (12 atoms): 176 s on 16 vCPUs (AMD EPYC)."]}